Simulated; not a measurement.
{"formula": "BaSi2B2O8", "space_group": "Pnma", "property": "band gap under pressure", "method": {"name": "r²SCAN, from cells of slightly less and more volume with the shape and atoms relaxed, at 0 K", "program": "dft", "known_error": "In our tests of r²SCAN on nine mostly stiff crystals without moments, the gap's dE/d ln V was on average 1.0 eV from the measured one and its dE/dP 7 meV per GPa, though a soft crystal's error per GPa can be many times that."}, "notes": ["The remaining notes are on the crystal's structure and ground state.", "The gap in r²SCAN is typically 20 to 30% too narrow, by our tests."], "structure": {"cell": {"a": 8.162, "b": 8.205, "c": 9.065}, "sites": [["Ba", "4c", 0.1118, 0.25, 0.0825], ["Si", "8d", 0.0739, 0.0668, 0.6891], ["B", "8d", 0.2278, 0.0868, 0.4106], ["O", "4c", 0.2887, 0.25, 0.3782], ["O", "4c", 0.4973, 0.25, 0.8113], ["O", "8d", 0.0692, 0.0649, 0.3387], ["O", "8d", 0.1475, 0.0305, 0.8524], ["O", "8d", 0.2199, 0.0487, 0.5692]], "relaxed_in": "r²SCAN", "starting_structure": "a measured one from the Crystallography Open Database"}, "values": {"gap_slope_with_pressure_meV_per_GPa": 118, "gap_slope_with_log_volume_eV": -7.71, "least_direct_gap_slope_with_log_volume_eV": -8.25, "hydrostatic_bulk_modulus_GPa": 65.1}, "ground_state": {"method": "r²SCAN", "program": "dft", "energy_above_hull_meV_per_atom": 0, "band_gap_eV": 6.38, "magnetic_order": "none"}, "notes_on_the_results": {"notes": ["With 2% less and more volume (steps of 0.02 in ln V), and the shape and atoms relaxed, the pressure changes by +1.30 and −1.31 GPa, which is a bulk modulus of 65.1 GPa. Each 1% of volume changes a by 0.69%, b by 0.06% and c by 0.25%.", "The r²SCAN gap changes by +155 meV when squeezed and by −153 meV when stretched, so dE/d ln V is −7.71 eV and dE/dP is 118.4 meV per GPa.", "The least direct gap changes by +166 meV when squeezed and by −164 meV when stretched, so its dE/d ln V is −8.25 eV and its dE/dP is 126.7 meV per GPa."]}, "run_times": {"this_property": ["r²SCAN relaxation in a fixed cell, 6 runs (52 atoms, 72 k-points): from 22 s (4 steps) to 64 s (6 steps) on 16 vCPUs (AMD EPYC), summing to 4.5 min.", "r²SCAN single point with band energies, 3 runs (52 atoms, 3×3×3 k-mesh, bands at 35 k-points): 13 to 22 s each on 16 vCPUs (AMD EPYC), summing to 56 s.", "Together these used 88 vCPU-minutes."]}}